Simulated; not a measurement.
{"formula": "SrFePoO6", "space_group": "C2", "property": "Bader charges", "method": {"name": "r²SCAN+U (U = 2.5 eV on Fe), with Bader's analysis of the density", "program": "our DFT code", "known_error": "In our tests on over 100 crystals, our DFT code's and VASP's mean charges of an element differed by 0.01 e in the median, and by about 0.3 e at most, in perchlorates, where our DFT code's match a calculation with all the electrons."}, "notes": ["Sites are numbered by element in the order of the structure's list, and are given only where an element's atoms differ by 0.05 e or more.", "A Bader charge is not an oxidation state: in a salt it's usually smaller, and in an alloy it also counts how the atoms share the space.", "Our own script averages the atoms' charges, and gives any maximum of the density on a bond between two like atoms of a non-metal or metalloid to those atoms.", "The values leave out spin–orbit coupling.", "The remaining notes are on the crystal's structure and ground state.", "Nearly all the compounds of Po from which the hull is built are copies of like elements' compounds, so a missing competing phase is likelier than usual.", "In our tests on oxides, the gap in r²SCAN with a U missed measured ones by 0.5 eV on average, and was about as often too wide as too narrow.", "r²SCAN+U can choose the wrong magnetic order, or give one to a crystal that really has none."], "caution": "The crystal's structure or ground state is in some doubt; see the notes after the results.", "values": {"mean_charges_e": {"Sr": 1.71, "Fe": 1.97, "Po": 2.98, "O": -1.11}, "charges_of_unlike_sites_e": {"O1": -1.08, "O2": -1.11, "O3": -1.15}, "mean_basin_volumes_Å3": {"Sr": 17.9, "Fe": 7.0, "Po": 12.1, "O": 15.6}}, "structure": {"cell": {"a": 5.414, "b": 8.913, "c": 5.409, "beta": 91.96}, "sites": [["Sr", "2a", 0, 0, 0], ["Fe", "2b", 0, 0.6738, 0.5], ["Po", "2b", 0, 0.3331, 0.5], ["O", "4c", 0.1209, 0.5177, 0.7026], ["O", "4c", 0.1788, 0.8147, 0.6951], ["O", "4c", 0.1927, 0.1947, 0.7243]], "relaxed_in": "r²SCAN+U (U = 2.5 eV on Fe)", "starting_structure": "a guess, made by putting other elements into another crystal's structure, with its cell estimated from like compounds, by learned potentials and a fit to DFT's volumes"}, "ground_state": {"method": "r²SCAN+U", "program": "our DFT code", "energy_above_hull_meV_per_atom": 71, "magnetic_order": "ferromagnetic"}, "notes_on_the_results": {"notes": ["The remaining notes are on the crystal's structure and ground state.", "The crystal's relaxation began in space group P312 with 9 atoms in the primitive cell, and didn't keep that symmetry."]}, "run_times": {"this_property": ["Our DFT code, r²SCAN+U single point with Bader charges (9 atoms, 300 k-points, spin-polarised): 46 s on 16 vCPUs (Intel Xeon)."]}}